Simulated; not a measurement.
{"formula": "BaCr2S3", "space_group": "Cmcm", "property": "electric field gradients and quadrupole couplings", "method": {"name": "r²SCAN", "program": "dft", "known_error": "In our tests on 74 crystals, none a known magnet or with a U, 83 quadrupole couplings lay typically 10% from the measured ones, but small ones can be far off, and in four salts with nearly degenerate d orbitals Fe's Mössbauer splittings were mostly 1.6 to 3 times too large."}, "notes": ["The gradients are for atoms at rest. Vzz is the tensor's principal value of largest size. A coupling is the size of eQVzz/h, for the isotope's tabulated quadrupole moment Q (Stone, IAEA, INDC(NDS)-0833, 2021). A site's number counts its element's sites in the structure's order.", "The remaining notes are on the crystal's structure and ground state.", "Without a U, r²SCAN can turn an insulating sulfide or selenide with moments into a metal, as r²SCAN did GaV₄S₈ in our tests, though most such metals had no gap in HSE06 either.", "r²SCAN can give a metal moments that are too large, or that the real one lacks, and can choose the wrong order.", "r²SCAN's large moments on Cr made several metals' volumes over 5% too large in our tests.", "r²SCAN puts the magnetic metals Cr, Fe and Co too low in energy beside many of their compounds, so this crystal's energy above the hull may be too high."], "caution": "Some of these results are doubtful; see the notes after them.", "values": {"sites": {"Ba": {"Vzz_1e21_V_per_m2": 4.15, "asymmetry": 0.57, "isotope": "137Ba", "quadrupole_coupling_size_MHz": 23.7, "highest_NQR_line_MHz": 12.5}, "Cr": {"Vzz_1e21_V_per_m2": 2.47, "asymmetry": 0.47, "isotope": "53Cr", "quadrupole_coupling_size_MHz": 8.97, "highest_NQR_line_MHz": 4.65}, "S1": {"Vzz_1e21_V_per_m2": -3.69, "asymmetry": 0.5, "Vzz_axis": "along b", "isotope": "33S", "quadrupole_coupling_size_MHz": 6.2, "highest_NQR_line_MHz": 3.22}, "S2": {"Vzz_1e21_V_per_m2": -3.32, "asymmetry": 0.09, "Vzz_axis": "at 79° to its shortest bond (to Cr)", "isotope": "33S", "quadrupole_coupling_size_MHz": 5.57, "highest_NQR_line_MHz": 2.79}}}, "structure": {"cell": {"a": 8.735, "b": 11.811, "c": 5.278}, "sites": [["Ba", "4c", 0, 0.1955, 0.25], ["Cr", "8e", 0.3539, 0, 0], ["S", "4c", 0, 0.6257, 0.25], ["S", "8g", 0.2127, 0.8796, 0.25]], "relaxed_in": "r²SCAN", "starting_structure": "a calculated one from the Alexandria database"}, "ground_state": {"method": "r²SCAN", "program": "dft", "energy_above_hull_meV_per_atom": 153, "magnetic_order": "antiferromagnetic"}, "notes_on_the_results": {"notes": ["By Löwdin's projections, S1's p orbital along the axis of Vzz holds 1.61 electrons, and the two across it 1.52 each on average; S2's p orbital along the axis of Vzz holds 1.66 electrons, and the two across it 1.55 each on average. These counts move charge from anions to cations, so they compare only between sites with like neighbours, and to about 0.03 electron. In our tests an imbalance of under 0.2 electron followed the gradient poorly.", "At Ba and Cr, a coarser mesh of k-points may change the gradient by up to a quarter, or by 0.04 × 10²¹ V/m² where it is small.", "The gradients are those of the magnetic state, whose order, uneven filling of the orbitals or slight distortion can give a site a gradient or an asymmetry that the structure's symmetry forbids. Where it makes a site's atoms differ, the largest is given. Vzz runs from −3.32 to −3.15 at S2. An NQR line leaves out the hyperfine field of that order, which would split it.", "The remaining notes are on the crystal's structure and ground state.", "In its magnetic order, a distortion shifts atoms by up to 0.01 Å, which is averaged out in the structure that is given."]}, "run_times": {"this_property": ["r²SCAN single point with electric field gradients, 2 runs (24 atoms, spin-polarised): 44 s (180 k-points) and 81 s (378 k-points) on 16 vCPUs (AMD EPYC).", "r²SCAN single point (24 atoms, 180 k-points, spin-polarised): 60 s on 16 vCPUs (AMD EPYC).", "Together these used 49 vCPU-minutes."]}}